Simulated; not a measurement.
{"property": "hyperfine couplings of a paramagnetic defect, as ESR and ENDOR would see them", "host": "α-quartz SiO₂", "formula": "SiO2", "defect": "Au on a site of Si", "symbol": "Au_Si", "charge": 0, "spin_S": "1/2", "method": "Every coupling is calculated by DFT, and not measured, in the plane-wave PAW program VASP 6.6.1 (a patched build), with the tensors as in Szász, Hornos, Marsman and Gali (Phys. Rev. B 88, 075202). Each is under its method's name: the screened hybrid HSE06; DD-PBE0, an unscreened hybrid with a share of 1/ε∞ = 0.417 of exact exchange (with ε∞ from r²SCAN in our DFT code); the meta-GGA r²SCAN; or the GGA PBEsol. With less exact exchange a trapped carrier tends to spread further. The cell has 144 sites, on r²SCAN's lattice from our DFT code, with the Γ point alone, a cutoff of 400 eV and the PAW files Au, O and Si_GW. The starting structure and the spin came from an earlier search over sites, shapes and spins, in r²SCAN and HSE06 in our DFT code. HSE06 relaxed it at that spin, aiming at forces under 0.05 eV/Å. Each method was then made self-consistent at that one structure and spin, from HSE06's orbitals. The contact term includes VASP's perturbative term for the core's polarisation at Au and O, which VASP finds with a GGA's potential in every method. It leaves out the frozen core's polarisation at Si. No quadrupole coupling is given for Au, as the field gradient there depends too much on the PAW file or on spin–orbit coupling. The calculation is scalar-relativistic, with no spin–orbit coupling, and so has no g shift and no orbital term. It has no vibrations either. Nuclear spins, moments and abundances are from EasySpin's table, after Stone (IAEA INDC(NDS)-0658 and 0650).", "lab_check": "For transition-metal guests' own nuclei, the method missed its check against 28 measured couplings: HSE06's median error in a coupling's size was 39%, with 8 within 30%. DD-PBE0's was 39%, r²SCAN's 51% and PBEsol's 48%. Even the 16 d³ and d⁵ ions of V to Fe, which have little orbital moment, were all too small in size in HSE06, by 30 to 57%. The 5 d⁷ and d⁸ ions of Co, Ni and Cu, whose orbital term is left out, were all too large, by 15 to 216%. For nuclei other than transition-metal guests' own, the method passed its check against 73 measured couplings of 45 centres: HSE06's median error in a coupling's size was 7%, with 65 within 30%. DD-PBE0's was 7%, r²SCAN's 10% and PBEsol's 19%. HSE06's median error in 16 measured quadrupole couplings' sizes was 8%, and 58 of 71 centres had the point group of their source's model. Signs weren't checked, and many of the measured values were read from abstracts or from others' tables. Another 8 measured centres have no finished calculation.", "known_error": "In tests in HSE06 on a few centres, the largest coupling of the atom with the most spin changed by up to 7% in a cell twice as large (5 centres, in SiC, AlN, Si₃N₄ and HfO₂), by up to 3% with a higher cutoff and finer grids (9 centres), and by under 1% when relaxed further (10). In the first two of those tests, weaker couplings changed by up to 11% and 6%. All of those were at the Γ point. For five more centres in smaller cells of InGaZnO₄, In₂O₃ and ZnO, three of them at a mean-value point, the higher cutoff and finer grids changed none by over 4%. In narrower gaps the spin reaches further, and the errors are larger: for Se⁺ in Si, in PBEsol, 512 sites on a mesh changed the nearest Si's coupling by about 20%, and a weaker one by over a factor of two. Each PAW file was tested on a few small radicals or free ions, against all-electron X2C in PySCF in the same functional, with the coupling's operator by our own code. Each isotope below has VASP's error in a for the worst test with s-like spin, and for the worst with pure p or d spin, whose a comes from polarisation alone, where there was such a test. Those errors are percentages of the all-electron HSE06 value, and a positive one lies on the side away from zero. With p or d spin, much of r²SCAN's and PBEsol's difference from HSE06 in a is this error in the core's treatment, so b and the atoms' spins compare the functionals more fairly. The field gradients weren't tested in that way. Quadrupole couplings of B, Zn, Ga, Ge and In may be somewhat off. Searching 47 defects again, with three times the random moves, found a state that was over 0.1 eV lower at 5 of their 154 stable charges (3%), all in oxides.", "definitions": "Couplings are for H = S·A·I, with the state's whole spin S, and include the sign of the isotope's magnetic moment. The isotropic part a is the contact term. The axial part b is half of the dipolar principal value of largest size, so an axial tensor has a + 2b along its axis and a − b across it. At g = 2, 28.0 MHz splits a line by 1 mT. Vzz is the electric field gradient's principal value of largest size, and η is |Vxx − Vyy|/|Vzz|. In the methods other than HSE06, b and Vzz are from the principal values whose axes lie nearest to HSE06's. An atom's spin is the net spin, in electrons, of all the space that is nearer to it than to any other atom, so a vacancy's is shared among its neighbours. The parts by angular momentum are those within its PAW sphere, which misses much of a diffuse orbital and can take in some of a neighbour's. Places are in Å from the defect's middle. They and the axes are in the Cartesian frame of the primitive cell below. A small v is a vacancy.", "notes": ["Spin lies in the d shell of Au. Except in high-spin d⁵ and octahedral d³, the missing orbital term can change its couplings by up to a factor of three, or even their sign."], "structure_in_HSE06": {"in_words": "One O lies between the sites, with 1 Si at 1.61 Å and 1 Au at 1.92 Å. One Au lies on a 4-fold site of Si, with 4 O at 1.88 to 1.92 Å. A 2-fold site of O is empty, 1.37 Å from the O and 1.58 Å from the Au. Those two atoms are 1.92 Å apart. A host's atom between the sites, with an empty site beside it, has sometimes just swung aside, with its bonds whole.", "atoms_as_element_x_y_z_spin": ["O 0.42 -0.78 0.41 0.00", "Au -0.95 0.24 -0.46 0.28", "Si 1.60 -0.32 1.40 0.00", "O -1.88 0.26 1.18 0.33", "O -0.46 -0.47 -2.14 0.30", "O -2.14 1.59 -1.13 0.01", "O 1.52 -1.47 2.54 0.00"]}, "spin_on_all_atoms_by_element": {"HSE06": {"Au": 0.28, "O": 0.73, "Si": -0.01}, "DD-PBE0": {"Au": 0.27, "O": 0.74, "Si": -0.01}, "r²SCAN": {"Au": 0.28, "O": 0.73, "Si": -0.01}, "PBEsol": {"Au": 0.26, "O": 0.74, "Si": 0.0}}, "isotopes": {"¹⁹⁷Au": {"I": "3/2", "γ/2π_MHz/T": 0.741, "Q_barn": 0.547, "natural_abundance_percent": 100.0, "tests_on_radicals": {"with pure d spin": {"all_electron_a_in_HSE06_MHz": -179, "VASP's_error_percent": {"HSE06": -9, "PBEsol": 14}}, "with s-like spin": {"all_electron_a_in_HSE06_MHz": 2786, "VASP's_error_percent": {"HSE06": 5, "r²SCAN": 8, "PBEsol": 12}}, "VASP's_error_in_b_in_HSE06_percent": 25}}, "¹⁷O": {"I": "5/2", "γ/2π_MHz/T": -5.774, "Q_barn": -0.0256, "natural_abundance_percent": 0.038, "tests_on_radicals": {"with s-like spin": {"all_electron_a_in_HSE06_MHz": -275, "VASP's_error_percent": {"HSE06": 3, "r²SCAN": 15, "PBEsol": 6}}, "with pure p spin": {"all_electron_a_in_HSE06_MHz": -58.8, "VASP's_error_percent": {"HSE06": 5, "r²SCAN": 69, "PBEsol": 19}}, "VASP's_error_in_b_in_HSE06_percent": 2}}, "²⁹Si": {"I": "1/2", "γ/2π_MHz/T": -8.465, "natural_abundance_percent": 4.6832, "tests_on_radicals": {"with s-like spin": {"all_electron_a_in_HSE06_MHz": -416, "VASP's_error_percent": {"HSE06": 1, "r²SCAN": -5, "PBEsol": 2}}, "with pure p spin": {"all_electron_a_in_HSE06_MHz": -145, "VASP's_error_percent": {"HSE06": 3, "r²SCAN": -15, "PBEsol": 8}}, "VASP's_error_in_b_in_HSE06_percent": -1}}}, "about_the_shells": "No symmetry was imposed on the runs. The approximate point group has those of the crystal's operations that keep the nearby atoms within 0.07 Å (0.2 Å in a flexible network, if its bonds match), and the main spins and their couplings within 15%, in HSE06 or on a mesh if one was run. Spins and tensors are averaged over it, since the supercell and its k-point often have less symmetry than the defect. Where they split like nuclei by more than that, the group found is too low. A shell is the nuclei of one element that lie about as far from the defect's middle and whose principal values match within about 5% of the largest, by symmetry or by chance. Its values are their mean, and its place, neighbours and axis are those of one of them. Only the defect's own atoms, those with the most spin and the most strongly coupled are given, and none that lies nearly as close to the defect's image in the next cell. The values are for one frozen structure, whose spin can be gathered on fewer atoms than ESR finds. A real centre that hops or tunnels between like distortions shows their average, and one on another of the host's sites may differ.", "approximate_point_group": "C1", "shells": [{"nucleus": "¹⁹⁷Au", "count": 1, "role": "the defect's own", "place_Å": "-0.95 0.24 -0.46", "from_the_nearest_atom_with_the_most_spin_Å": 1.88, "neighbours": "4 O at 1.88 to 1.92 Å", "spin_on_each_atom": {"HSE06": 0.278, "DD-PBE0": 0.27, "r²SCAN": 0.278, "PBEsol": 0.262}, "spin_in_its_sphere_in_HSE06": {"s": -0.005, "p": 0.019, "d": 0.257}, "isotropic_a_MHz": {"HSE06": -74.8, "DD-PBE0": -98.6, "r²SCAN": -58.5, "PBEsol": -47.0}, "core's_part_of_a_in_HSE06_MHz": -46.3, "axial_b_MHz": {"HSE06": -14.9, "DD-PBE0": -15.4, "r²SCAN": -13.6, "PBEsol": -12.8}, "principal_values_in_HSE06_MHz": [-105, -67.1, -52.9], "axis_of_b_in_HSE06": "0.75 -0.47 0.46"}, {"nucleus": "¹⁷O", "count": 1, "role": "the defect's own", "place_Å": "0.42 -0.78 0.41", "from_the_nearest_atom_with_the_most_spin_Å": 2.64, "neighbours": "1 Si at 1.61 Å and 1 Au at 1.92 Å", "spin_on_each_atom": {"HSE06": 0.004, "DD-PBE0": 0.001, "r²SCAN": 0.01, "PBEsol": 0.035}, "spin_in_its_sphere_in_HSE06": {"p": 0.005}, "isotropic_a_MHz": {"HSE06": -2.02, "DD-PBE0": -2.43, "r²SCAN": -2.1, "PBEsol": -2.28}, "core's_part_of_a_in_HSE06_MHz": 0.79, "axial_b_MHz": {"HSE06": -1.85, "DD-PBE0": -1.58, "r²SCAN": -2.49, "PBEsol": -5.55}, "principal_values_in_HSE06_MHz": [-5.73, -1.28, 0.94], "axis_of_b_in_HSE06": "-0.64 0.14 0.76", "quadrupole_coupling_eQVzz/h_MHz": {"HSE06": -8.5, "DD-PBE0": -8.57, "r²SCAN": -8.24, "PBEsol": -7.83}, "η_in_HSE06": 0.51}, {"nucleus": "¹⁷O", "count": 1, "role": "the one with the most spin in HSE06", "place_Å": "-1.88 0.26 1.18", "neighbours": "1 Si at 1.65 Å and 1 Au at 1.88 Å", "spin_on_each_atom": {"HSE06": 0.33, "DD-PBE0": 0.359, "r²SCAN": 0.306, "PBEsol": 0.274}, "spin_in_its_sphere_in_HSE06": {"s": 0.004, "p": 0.283}, "isotropic_a_MHz": {"HSE06": -13.3, "DD-PBE0": -16.0, "r²SCAN": -32.7, "PBEsol": -6.75}, "core's_part_of_a_in_HSE06_MHz": 47.2, "axial_b_MHz": {"HSE06": -58.4, "DD-PBE0": -65.0, "r²SCAN": -53.6, "PBEsol": -44.9}, "principal_values_in_HSE06_MHz": [-130, 47.4, 42.9], "axis_of_b_in_HSE06": "0.00 0.75 0.66", "quadrupole_coupling_eQVzz/h_MHz": {"HSE06": -8.05, "DD-PBE0": -8.75, "r²SCAN": -7.52, "PBEsol": -7.18}, "η_in_HSE06": 0.95}, {"nucleus": "¹⁷O", "count": 1, "place_Å": "-0.46 -0.47 -2.14", "from_the_nearest_atom_with_the_most_spin_Å": 3.69, "neighbours": "1 Si at 1.65 Å and 1 Au at 1.89 Å", "spin_on_each_atom": {"HSE06": 0.302, "DD-PBE0": 0.313, "r²SCAN": 0.286, "PBEsol": 0.263}, "spin_in_its_sphere_in_HSE06": {"s": 0.004, "p": 0.26}, "isotropic_a_MHz": {"HSE06": -11.5, "DD-PBE0": -13.3, "r²SCAN": -30.1, "PBEsol": -6.64}, "core's_part_of_a_in_HSE06_MHz": 43.5, "axial_b_MHz": {"HSE06": -53.8, "DD-PBE0": -57.6, "r²SCAN": -50.3, "PBEsol": -43.3}, "principal_values_in_HSE06_MHz": [-119, 44.6, 40.2], "axis_of_b_in_HSE06": "0.66 0.40 -0.63", "quadrupole_coupling_eQVzz/h_MHz": {"HSE06": -7.66, "DD-PBE0": -8.31, "r²SCAN": -7.08, "PBEsol": -6.72}, "η_in_HSE06": 0.92}, {"nucleus": "²⁹Si", "count": 1, "place_Å": "-3.51 0.24 1.42", "from_the_nearest_atom_with_the_most_spin_Å": 1.65, "neighbours": "4 O at 1.60 to 1.65 Å", "spin_on_each_atom": {"HSE06": -0.003, "DD-PBE0": -0.005, "r²SCAN": -0.003, "PBEsol": 0.0}, "spin_in_its_sphere_in_HSE06": {"s": -0.002, "p": -0.005, "d": 0.001}, "isotropic_a_MHz": {"HSE06": 15.3, "DD-PBE0": 19.2, "r²SCAN": 14.4, "PBEsol": 9.23}, "axial_b_MHz": {"HSE06": -0.45, "DD-PBE0": -0.4, "r²SCAN": -0.35, "PBEsol": -0.41}, "principal_values_in_HSE06_MHz": [15.9, 15.6, 14.4], "axis_of_b_in_HSE06": "0.98 0.06 -0.18"}, {"nucleus": "²⁹Si", "count": 1, "place_Å": "0.22 -1.91 -2.56", "from_the_nearest_atom_with_the_most_spin_Å": 4.81, "neighbours": "4 O at 1.60 to 1.65 Å", "spin_on_each_atom": {"HSE06": -0.002, "DD-PBE0": -0.004, "r²SCAN": -0.002, "PBEsol": 0.001}, "spin_in_its_sphere_in_HSE06": {"s": -0.002, "p": -0.004, "d": 0.001}, "isotropic_a_MHz": {"HSE06": 14.7, "DD-PBE0": 18.3, "r²SCAN": 13.7, "PBEsol": 9.05}, "axial_b_MHz": {"HSE06": -0.38, "DD-PBE0": -0.33, "r²SCAN": -0.31, "PBEsol": -0.39}, "principal_values_in_HSE06_MHz": [15.1, 15.0, 13.9], "axis_of_b_in_HSE06": "-0.30 0.90 0.31"}, {"nucleus": "¹⁷O", "count": 1, "place_Å": "-3.59 1.37 2.56", "from_the_nearest_atom_with_the_most_spin_Å": 2.46, "neighbours": "2 Si at 1.61 to 1.63 Å", "spin_on_each_atom": {"HSE06": 0.036, "DD-PBE0": 0.031, "r²SCAN": 0.043, "PBEsol": 0.044}, "spin_in_its_sphere_in_HSE06": {"p": 0.033}, "isotropic_a_MHz": {"HSE06": -0.32, "DD-PBE0": -0.85, "r²SCAN": -3.04, "PBEsol": -0.28}, "core's_part_of_a_in_HSE06_MHz": 5.6, "axial_b_MHz": {"HSE06": -6.8, "DD-PBE0": -6.14, "r²SCAN": -7.75, "PBEsol": -7.42}, "principal_values_in_HSE06_MHz": [-13.9, 6.51, 6.45], "axis_of_b_in_HSE06": "0.85 -0.32 -0.42", "quadrupole_coupling_eQVzz/h_MHz": {"HSE06": -4.76, "DD-PBE0": -4.89, "r²SCAN": -4.5, "PBEsol": -4.47}, "η_in_HSE06": 0.48}, {"nucleus": "¹⁷O", "count": 1, "place_Å": "1.13 -1.43 -3.79", "from_the_nearest_atom_with_the_most_spin_Å": 6.05, "neighbours": "2 Si at 1.61 to 1.62 Å", "spin_on_each_atom": {"HSE06": 0.027, "DD-PBE0": 0.023, "r²SCAN": 0.032, "PBEsol": 0.033}, "spin_in_its_sphere_in_HSE06": {"p": 0.025}, "isotropic_a_MHz": {"HSE06": -0.42, "DD-PBE0": -0.93, "r²SCAN": -2.31, "PBEsol": -0.11}, "core's_part_of_a_in_HSE06_MHz": 4.23, "axial_b_MHz": {"HSE06": -5.2, "DD-PBE0": -4.65, "r²SCAN": -5.88, "PBEsol": -5.6}, "principal_values_in_HSE06_MHz": [-10.8, 4.8, 4.76], "axis_of_b_in_HSE06": "-0.59 0.60 0.54", "quadrupole_coupling_eQVzz/h_MHz": {"HSE06": -4.79, "DD-PBE0": -4.91, "r²SCAN": -4.53, "PBEsol": -4.49}, "η_in_HSE06": 0.47}], "agreement_between_methods": {"about": "Each is against HSE06. The overlap is 1 − Σ|s − s′|/Σ(|s| + |s′|) over all atoms, and is 1 where their spins are the same. The counts and the mean are over the shells above that have a principal value of 5 MHz or more in HSE06, and the mean is of the changes' sizes, in the principal value whose axis lies nearest to that of HSE06's largest.", "DD-PBE0": {"overlap_of_the_atoms'_spins": 0.96, "shells_with_the_same_sign_of_a": "8 of 8", "same_strongest_shell": true, "mean_change_in_the_largest_principal_value_percent": 13}, "r²SCAN": {"overlap_of_the_atoms'_spins": 0.96, "shells_with_the_same_sign_of_a": "8 of 8", "same_strongest_shell": true, "mean_change_in_the_largest_principal_value_percent": 17}, "PBEsol": {"overlap_of_the_atoms'_spins": 0.89, "shells_with_the_same_sign_of_a": "8 of 8", "same_strongest_shell": true, "mean_change_in_the_largest_principal_value_percent": 38}}, "host_crystal": {"space_group": "P3_221", "primitive_cell_Å": ["4.9192 0.0000 0.0000", "-2.4596 4.2602 0.0000", "0.0000 0.0000 5.4160"], "supercell_matrix": [[-2, 1, 0], [-2, -3, 0], [2, 1, 2]], "nearest_image_Å": 13}, "run_times": ["a rough start in PBEsol or PBEsol+U, an HSE06 relaxation, and the couplings in HSE06 and then in the three other methods, in VASP (144 atoms): 4,318 s on 16 vCPUs (Intel Xeon)."]}